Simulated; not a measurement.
{"material": "Ag in Au", "family": "solutes and stacking faults in silver and gold", "design": {"metal": "Au", "solute": "Ag"}, "subject": "A solute's effect on the intrinsic stacking fault of an fcc metal", "method": "The DFT code: r²SCAN with PAW at 420 eV and Gaussian smearing of 0.2 eV, extrapolated to none. Periodic stacks of six close-packed layers of four atoms, with and without an intrinsic fault, have their atoms relaxed in a fixed cell, on a mesh of 15×15×5 k-points, or 17×17×6 in Cu. A solute's volume comes from the stress in a cube of 108 atoms, which the learned potential PET-OMat relaxes first. It has 6×6×6 k-points, or 3×3×3 where a solute off centre leaves too little symmetry, which moved three solutes' volumes by 0.3 to 0.8 Å³. Solutes from Ti to Co, Nb to Ru and Ta to Os are given a starting spin. If PET-OMat finds that a rattle lowers any stack with the solute, all four start from its rattled minima. Those stacks, and the ones with spin in Ag or Au, have 11×11×4 k-points, or 13×13×5 in Cu.", "check_against_measurements": {"summary": "Six pure metals' faults were compared with the medians of electron microscopy's values (among them Cockayne 1971, Stobbs 1971, Jenkins 1972, Carter 1977, Mills 1989 and Balk 2001), and the ratio between two of them was about 30% off. Five solutes' slopes were 1.6 mJ/m² off for each at.%, against 2.7 for predicting no change: Sn in Ag (Ruff 1967), and in Cu, where ours were all steeper, Al (Carter 1977 and others), Mn (Phil. Mag. A 56, 161, 1987), Zn (Howie 1961) and Ge (J. Phys. Soc. Japan 18 Suppl. II, 118, 1963), the last two being single alloys of 8 to 10 at.% that we set against other studies' pure Cu. A sixth, Mg in Al (Kritzinger 1967), whose measured change is within its own error, was missed by 36. Those slopes took the pure metal as the zero. After tests in thicker stacks the third layer replaced it, and the same five are then 0.95 mJ/m² off, which is no fresh test. Differences between solutes were tested only within Cu, while nothing checks a solute in Au or the added volume.", "properties": {"slope of the stacking-fault energy": {"bar": "missed, with an error of 1.6 mJ/m² on five solutes in Cu and Ag, which is just at the bar and beats the 2.7 of predicting no change, though counting an imprecise measurement in Al would make both about 15, and the slope's zero has since been changed", "least_change_taken_as_resolved": "2.4 mJ/m² per at.%"}}}, "limits": "All is at 0 K. The solute takes the place of a metal atom and lies at random, so it doesn't gather at the fault, and whether it would dissolve or precipitate isn't tested. Each solute has six images of itself two bond lengths away in its layer, with their spins parallel. The third layer is the slope's zero, which leaves out whatever the solute does from afar, as by swelling the lattice. For six solutes in Cu, five of them picked since their third layer lay far from the pure metal's value, stacks of twelve layers gave slopes within 1.0 mJ/m² of these with their own farthest layer as the zero, and within 2.6 with the pure metal as the zero. All four slopes that were checked in Cu were 0.4 to 1.2 mJ/m² too negative, so the sign of a slope smaller than that is unsure. A solute with spin starts from one state in each cell, and no lower one is sought. In the DFT code, another start lowered the unrelaxed stack with the solute beside the fault by 0.04 to 0.06 eV for Ti in Ag, by 0.02 for V in Au, and by under 0.01 for six other pairs. There 0.01 eV is 0.4 mJ/m² in the slope, so the sign of Ti's in Ag is unsure.", "values": [{"property": "volume that one dissolved atom adds", "value": -0.352, "unit": "Å³"}, {"property": "stacking-fault energy of the pure metal", "value": 32.428, "unit": "mJ/m²"}, {"property": "slope of the stacking-fault energy", "value": -0.065, "unit": "mJ/m² per at.%"}], "report": "Au is fcc here, with a = 4.124 Å and a bulk modulus of 153 GPa.\nIn the grain, Ag (in place of one Au, 12 neighbours at 2.91 Å and the next at 4.12) changes the volume by -0.35 Å³, or -2% of one Au atom's. The learned potential PET-OMat relaxed that cell, and r²SCAN's forces on it were too small to ask for a further step.\nAt 0 K, the intrinsic stacking fault of pure Au costs 32.4 mJ/m². With Ag as a quarter of the first, second or third layer from the fault, it costs 32.6, 32.1 or 32.8. In so thin a stack the solute's images can shift all three alike, so the third is taken as the zero. A random solution has the first two's differences from it on both sides of the fault, so each at.% changes the fault's energy by -0.06 mJ/m².", "cells": [{"cell": "clean grain", "dft_version": "0.2.0", "k_mesh": [6, 6, 6], "energy_eV": -1421658.4147126144, "stress_GPa": [[-0.0061, 0.0, 0.0], [0.0, -0.0061, 0.0], [0.0, 0.0, -0.0061]], "total_site_moment_bohr_magnetons": 0.0, "start_made_by": "the ideal lattice", "start_angstrom": {"symbols": ["Au", "Au", "Au", "Au", "Au", "Au", "Au", "Au", "Au", "Au", "Au", "Au", "Au", "Au", "Au", "Au", "Au", "Au", "Au", "Au", "Au", "Au", "Au", "Au", "Au", "Au", "Au", "Au", "Au", "Au", "Au", "Au", "Au", "Au", "Au", "Au", "Au", "Au", "Au", "Au", "Au", "Au", "Au", "Au", "Au", "Au", "Au", "Au", "Au", "Au", "Au", "Au", "Au", "Au", "Au", "Au", "Au", "Au", "Au", "Au", "Au", "Au", "Au", "Au", "Au", "Au", "Au", "Au", "Au", "Au", "Au", "Au", "Au", "Au", "Au", "Au", "Au", "Au", "Au", "Au", "Au", "Au", "Au", "Au", "Au", "Au", "Au", "Au", "Au", "Au", "Au", "Au", "Au", "Au", "Au", "Au", "Au", "Au", "Au", "Au", "Au", "Au", "Au", "Au", "Au", "Au", "Au", "Au"], "cell": [[12.3729, 0.0, 0.0], [0.0, 12.3729, 0.0], [0.0, 0.0, 12.3729]], "positions": [[0.0, 0.0, 0.0], [0.0, 2.06215, 2.06215], [2.06215, 0.0, 2.06215], [2.06215, 2.06215, 0.0], [0.0, 0.0, 4.1243], [0.0, 2.06215, 6.18645], [2.06215, 0.0, 6.18645], [2.06215, 2.06215, 4.1243], [0.0, 0.0, 8.2486], [0.0, 2.06215, 10.31075], [2.06215, 0.0, 10.31075], [2.06215, 2.06215, 8.2486], [0.0, 4.1243, 0.0], [0.0, 6.18645, 2.06215], [2.06215, 4.1243, 2.06215], [2.06215, 6.18645, 0.0], [0.0, 4.1243, 4.1243], [0.0, 6.18645, 6.18645], [2.06215, 4.1243, 6.18645], [2.06215, 6.18645, 4.1243], [0.0, 4.1243, 8.2486], [0.0, 6.18645, 10.31075], [2.06215, 4.1243, 10.31075], [2.06215, 6.18645, 8.2486], [0.0, 8.2486, 0.0], [0.0, 10.31075, 2.06215], [2.06215, 8.2486, 2.06215], [2.06215, 10.31075, 0.0], [0.0, 8.2486, 4.1243], [0.0, 10.31075, 6.18645], [2.06215, 8.2486, 6.18645], [2.06215, 10.31075, 4.1243], [0.0, 8.2486, 8.2486], [0.0, 10.31075, 10.31075], [2.06215, 8.2486, 10.31075], [2.06215, 10.31075, 8.2486], [4.1243, 0.0, 0.0], [4.1243, 2.06215, 2.06215], [6.18645, 0.0, 2.06215], [6.18645, 2.06215, 0.0], [4.1243, 0.0, 4.1243], [4.1243, 2.06215, 6.18645], [6.18645, 0.0, 6.18645], [6.18645, 2.06215, 4.1243], [4.1243, 0.0, 8.2486], [4.1243, 2.06215, 10.31075], [6.18645, 0.0, 10.31075], [6.18645, 2.06215, 8.2486], [4.1243, 4.1243, 0.0], [4.1243, 6.18645, 2.06215], [6.18645, 4.1243, 2.06215], [6.18645, 6.18645, 0.0], [4.1243, 4.1243, 4.1243], [4.1243, 6.18645, 6.18645], [6.18645, 4.1243, 6.18645], [6.18645, 6.18645, 4.1243], [4.1243, 4.1243, 8.2486], [4.1243, 6.18645, 10.31075], [6.18645, 4.1243, 10.31075], [6.18645, 6.18645, 8.2486], [4.1243, 8.2486, 0.0], [4.1243, 10.31075, 2.06215], [6.18645, 8.2486, 2.06215], [6.18645, 10.31075, 0.0], [4.1243, 8.2486, 4.1243], [4.1243, 10.31075, 6.18645], [6.18645, 8.2486, 6.18645], [6.18645, 10.31075, 4.1243], [4.1243, 8.2486, 8.2486], [4.1243, 10.31075, 10.31075], [6.18645, 8.2486, 10.31075], [6.18645, 10.31075, 8.2486], [8.2486, 0.0, 0.0], [8.2486, 2.06215, 2.06215], [10.31075, 0.0, 2.06215], [10.31075, 2.06215, 0.0], [8.2486, 0.0, 4.1243], [8.2486, 2.06215, 6.18645], [10.31075, 0.0, 6.18645], [10.31075, 2.06215, 4.1243], [8.2486, 0.0, 8.2486], [8.2486, 2.06215, 10.31075], [10.31075, 0.0, 10.31075], [10.31075, 2.06215, 8.2486], [8.2486, 4.1243, 0.0], [8.2486, 6.18645, 2.06215], [10.31075, 4.1243, 2.06215], [10.31075, 6.18645, 0.0], [8.2486, 4.1243, 4.1243], [8.2486, 6.18645, 6.18645], [10.31075, 4.1243, 6.18645], [10.31075, 6.18645, 4.1243], [8.2486, 4.1243, 8.2486], [8.2486, 6.18645, 10.31075], [10.31075, 4.1243, 10.31075], [10.31075, 6.18645, 8.2486], [8.2486, 8.2486, 0.0], [8.2486, 10.31075, 2.06215], [10.31075, 8.2486, 2.06215], [10.31075, 10.31075, 0.0], [8.2486, 8.2486, 4.1243], [8.2486, 10.31075, 6.18645], [10.31075, 8.2486, 6.18645], [10.31075, 10.31075, 4.1243], [8.2486, 8.2486, 8.2486], [8.2486, 10.31075, 10.31075], [10.31075, 8.2486, 10.31075], [10.31075, 10.31075, 8.2486]]}, "relaxed_by_dft_angstrom": {"symbols": ["Au", "Au", "Au", "Au", "Au", "Au", "Au", "Au", "Au", "Au", "Au", "Au", "Au", "Au", "Au", "Au", "Au", "Au", "Au", "Au", "Au", "Au", "Au", "Au", "Au", "Au", "Au", "Au", "Au", "Au", "Au", "Au", "Au", "Au", "Au", "Au", "Au", "Au", "Au", "Au", "Au", "Au", "Au", "Au", "Au", "Au", "Au", "Au", "Au", "Au", "Au", "Au", "Au", "Au", "Au", "Au", "Au", "Au", "Au", "Au", "Au", "Au", "Au", "Au", "Au", "Au", "Au", "Au", "Au", "Au", "Au", "Au", "Au", "Au", "Au", "Au", "Au", "Au", "Au", "Au", "Au", "Au", "Au", "Au", "Au", "Au", "Au", "Au", "Au", "Au", "Au", "Au", "Au", "Au", "Au", "Au", "Au", "Au", "Au", "Au", "Au", "Au", "Au", "Au", "Au", "Au", "Au", "Au"], "cell": [[12.3729, 0.0, 0.0], [0.0, 12.3729, 0.0], [0.0, 0.0, 12.3729]], "positions": [[0.0, 0.0, 0.0], [0.0, 2.06215, 2.06215], [2.06215, 0.0, 2.06215], [2.06215, 2.06215, 0.0], [0.0, 0.0, 4.1243], [0.0, 2.06215, 6.18645], [2.06215, 0.0, 6.18645], [2.06215, 2.06215, 4.1243], [0.0, 0.0, 8.2486], [0.0, 2.06215, 10.31075], [2.06215, 0.0, 10.31075], [2.06215, 2.06215, 8.2486], [0.0, 4.1243, 0.0], [0.0, 6.18645, 2.06215], [2.06215, 4.1243, 2.06215], [2.06215, 6.18645, 0.0], [0.0, 4.1243, 4.1243], [0.0, 6.18645, 6.18645], [2.06215, 4.1243, 6.18645], [2.06215, 6.18645, 4.1243], [0.0, 4.1243, 8.2486], [0.0, 6.18645, 10.31075], [2.06215, 4.1243, 10.31075], [2.06215, 6.18645, 8.2486], [0.0, 8.2486, 0.0], [0.0, 10.31075, 2.06215], [2.06215, 8.2486, 2.06215], [2.06215, 10.31075, 0.0], [0.0, 8.2486, 4.1243], [0.0, 10.31075, 6.18645], [2.06215, 8.2486, 6.18645], [2.06215, 10.31075, 4.1243], [0.0, 8.2486, 8.2486], [0.0, 10.31075, 10.31075], [2.06215, 8.2486, 10.31075], [2.06215, 10.31075, 8.2486], [4.1243, 0.0, 0.0], [4.1243, 2.06215, 2.06215], [6.18645, 0.0, 2.06215], [6.18645, 2.06215, 0.0], [4.1243, 0.0, 4.1243], [4.1243, 2.06215, 6.18645], [6.18645, 0.0, 6.18645], [6.18645, 2.06215, 4.1243], [4.1243, 0.0, 8.2486], [4.1243, 2.06215, 10.31075], [6.18645, 0.0, 10.31075], [6.18645, 2.06215, 8.2486], [4.1243, 4.1243, 0.0], [4.1243, 6.18645, 2.06215], [6.18645, 4.1243, 2.06215], [6.18645, 6.18645, 0.0], [4.1243, 4.1243, 4.1243], [4.1243, 6.18645, 6.18645], [6.18645, 4.1243, 6.18645], [6.18645, 6.18645, 4.1243], [4.1243, 4.1243, 8.2486], [4.1243, 6.18645, 10.31075], [6.18645, 4.1243, 10.31075], [6.18645, 6.18645, 8.2486], [4.1243, 8.2486, 0.0], [4.1243, 10.31075, 2.06215], [6.18645, 8.2486, 2.06215], [6.18645, 10.31075, 0.0], [4.1243, 8.2486, 4.1243], [4.1243, 10.31075, 6.18645], [6.18645, 8.2486, 6.18645], [6.18645, 10.31075, 4.1243], [4.1243, 8.2486, 8.2486], [4.1243, 10.31075, 10.31075], [6.18645, 8.2486, 10.31075], [6.18645, 10.31075, 8.2486], [8.2486, 0.0, 0.0], [8.2486, 2.06215, 2.06215], [10.31075, 0.0, 2.06215], [10.31075, 2.06215, 0.0], [8.2486, 0.0, 4.1243], [8.2486, 2.06215, 6.18645], [10.31075, 0.0, 6.18645], [10.31075, 2.06215, 4.1243], [8.2486, 0.0, 8.2486], [8.2486, 2.06215, 10.31075], [10.31075, 0.0, 10.31075], [10.31075, 2.06215, 8.2486], [8.2486, 4.1243, 0.0], [8.2486, 6.18645, 2.06215], [10.31075, 4.1243, 2.06215], [10.31075, 6.18645, 0.0], [8.2486, 4.1243, 4.1243], [8.2486, 6.18645, 6.18645], [10.31075, 4.1243, 6.18645], [10.31075, 6.18645, 4.1243], [8.2486, 4.1243, 8.2486], [8.2486, 6.18645, 10.31075], [10.31075, 4.1243, 10.31075], [10.31075, 6.18645, 8.2486], [8.2486, 8.2486, 0.0], [8.2486, 10.31075, 2.06215], [10.31075, 8.2486, 2.06215], [10.31075, 10.31075, 0.0], [8.2486, 8.2486, 4.1243], [8.2486, 10.31075, 6.18645], [10.31075, 8.2486, 6.18645], [10.31075, 10.31075, 4.1243], [8.2486, 8.2486, 8.2486], [8.2486, 10.31075, 10.31075], [10.31075, 8.2486, 10.31075], [10.31075, 10.31075, 8.2486]]}}, {"cell": "grain with one Ag", "site": "in place of one Au, 12 neighbours at 2.91 Å and the next at 4.12", "energy_from_the_grain_eV": 0.0, "dft_version": "0.2.0", "k_mesh": [6, 6, 6], "energy_eV": -1416099.0781859404, "stress_GPa": [[0.0223, 0.0, -0.0], [0.0, 0.0223, -0.0], [-0.0, -0.0, 0.0223]], "total_site_moment_bohr_magnetons": 0.0, "start_made_by": "relaxation in the learned potential PET-OMat", "start_angstrom": {"symbols": ["Ag", "Au", "Au", "Au", "Au", "Au", "Au", "Au", "Au", "Au", "Au", "Au", "Au", "Au", "Au", "Au", "Au", "Au", "Au", "Au", "Au", "Au", "Au", "Au", "Au", "Au", "Au", "Au", "Au", "Au", "Au", "Au", "Au", "Au", "Au", "Au", "Au", "Au", "Au", "Au", "Au", "Au", "Au", "Au", "Au", "Au", "Au", "Au", "Au", "Au", "Au", "Au", "Au", "Au", "Au", "Au", "Au", "Au", "Au", "Au", "Au", "Au", "Au", "Au", "Au", "Au", "Au", "Au", "Au", "Au", "Au", "Au", "Au", "Au", "Au", "Au", "Au", "Au", "Au", "Au", "Au", "Au", "Au", "Au", "Au", "Au", "Au", "Au", "Au", "Au", "Au", "Au", "Au", "Au", "Au", "Au", "Au", "Au", "Au", "Au", "Au", "Au", "Au", "Au", "Au", "Au", "Au", "Au"], "cell": [[12.3729, 0.0, 0.0], [0.0, 12.3729, 0.0], [0.0, 0.0, 12.3729]], "positions": [[0.001142, 0.002503, 0.005775], [0.001142, 2.061805, 2.065077], [2.060444, 0.002503, 2.065077], [2.060444, 2.061805, 0.005775], [0.001142, 0.002503, 4.122728], [0.001142, 2.062166, 6.192225], [2.060805, 0.002503, 6.192225], [2.063296, 2.064657, 4.129431], [0.001142, 0.002503, 8.261722], [0.001142, 2.061805, 10.319373], [2.060444, 0.002503, 10.319373], [2.063296, 2.064657, 8.255019], [0.001142, 4.119456, 0.005775], [0.001142, 6.188953, 2.065438], [2.063296, 4.126159, 2.067929], [2.060805, 6.188953, 0.005775], [0.001142, 4.12932, 4.132592], [0.001142, 6.188953, 6.192225], [2.063286, 4.126318, 6.192225], [2.063286, 6.188953, 4.12959], [0.001142, 4.12932, 8.251858], [0.001142, 6.188953, 10.319012], [2.063296, 4.126159, 10.316521], [2.063286, 6.188953, 8.25486], [0.001142, 8.25845, 0.005775], [0.001142, 10.316101, 2.065077], [2.063296, 8.251748, 2.067929], [2.060444, 10.316101, 0.005775], [0.001142, 8.248586, 4.132592], [0.001142, 10.31574, 6.192225], [2.063286, 8.251588, 6.192225], [2.063296, 10.313249, 4.129431], [0.001142, 8.248586, 8.251858], [0.001142, 10.316101, 10.319373], [2.063296, 8.251748, 10.316521], [2.063296, 10.313249, 8.255019], [4.118094, 0.002503, 0.005775], [4.124797, 2.064657, 2.067929], [6.187592, 0.002503, 2.065438], [6.187592, 2.062166, 0.005775], [4.127959, 0.002503, 4.132592], [4.124956, 2.064648, 6.192225], [6.187592, 0.002503, 6.192225], [6.187592, 2.064648, 4.12959], [4.127959, 0.002503, 8.251858], [4.124797, 2.064657, 10.316521], [6.187592, 0.002503, 10.319012], [6.187592, 2.064648, 8.25486], [4.127959, 4.12932, 0.005775], [4.124956, 6.188953, 2.06792], [6.187592, 4.126318, 2.06792], [6.187592, 6.188953, 0.005775], [4.125321, 4.126682, 4.129954], [4.125192, 6.188953, 6.192225], [6.187592, 4.126553, 6.192225], [6.187592, 6.188953, 4.129825], [4.125321, 4.126682, 8.254496], [4.124956, 6.188953, 10.31653], [6.187592, 4.126318, 10.31653], [6.187592, 6.188953, 8.254625], [4.127959, 8.248586, 0.005775], [4.124797, 10.313249, 2.067929], [6.187592, 8.251588, 2.06792], [6.187592, 10.31574, 0.005775], [4.125321, 8.251224, 4.129954], [4.124956, 10.313258, 6.192225], [6.187592, 8.251353, 6.192225], [6.187592, 10.313258, 4.12959], [4.125321, 8.251224, 8.254496], [4.124797, 10.313249, 10.316521], [6.187592, 8.251588, 10.31653], [6.187592, 10.313258, 8.25486], [8.257089, 0.002503, 0.005775], [8.250386, 2.064657, 2.067929], [10.314739, 0.002503, 2.065077], [10.314739, 2.061805, 0.005775], [8.247224, 0.002503, 4.132592], [8.250227, 2.064648, 6.192225], [10.314378, 0.002503, 6.192225], [10.311888, 2.064657, 4.129431], [8.247224, 0.002503, 8.251858], [8.250386, 2.064657, 10.316521], [10.314739, 0.002503, 10.319373], [10.311888, 2.064657, 8.255019], [8.247224, 4.12932, 0.005775], [8.250227, 6.188953, 2.06792], [10.311888, 4.126159, 2.067929], [10.314378, 6.188953, 0.005775], [8.249862, 4.126682, 4.129954], [8.249991, 6.188953, 6.192225], [10.311897, 4.126318, 6.192225], [10.311897, 6.188953, 4.12959], [8.249862, 4.126682, 8.254496], [8.250227, 6.188953, 10.31653], [10.311888, 4.126159, 10.316521], [10.311897, 6.188953, 8.25486], [8.247224, 8.248586, 0.005775], [8.250386, 10.313249, 2.067929], [10.311888, 8.251748, 2.067929], [10.314739, 10.316101, 0.005775], [8.249862, 8.251224, 4.129954], [8.250227, 10.313258, 6.192225], [10.311897, 8.251588, 6.192225], [10.311888, 10.313249, 4.129431], [8.249862, 8.251224, 8.254496], [8.250386, 10.313249, 10.316521], [10.311888, 8.251748, 10.316521], [10.311888, 10.313249, 8.255019]]}, "relaxed_by_dft_angstrom": {"symbols": ["Ag", "Au", "Au", "Au", "Au", "Au", "Au", "Au", "Au", "Au", "Au", "Au", "Au", "Au", "Au", "Au", "Au", "Au", "Au", "Au", "Au", "Au", "Au", "Au", "Au", "Au", "Au", "Au", "Au", "Au", "Au", "Au", "Au", "Au", "Au", "Au", "Au", "Au", "Au", "Au", "Au", "Au", "Au", "Au", "Au", "Au", "Au", "Au", "Au", "Au", "Au", "Au", "Au", "Au", "Au", "Au", "Au", "Au", "Au", "Au", "Au", "Au", "Au", "Au", "Au", "Au", "Au", "Au", "Au", "Au", "Au", "Au", "Au", "Au", "Au", "Au", "Au", "Au", "Au", "Au", "Au", "Au", "Au", "Au", "Au", "Au", "Au", "Au", "Au", "Au", "Au", "Au", "Au", "Au", "Au", "Au", "Au", "Au", "Au", "Au", "Au", "Au", "Au", "Au", "Au", "Au", "Au", "Au"], "cell": [[12.3729, 0.0, 0.0], [0.0, 12.3729, 0.0], [0.0, 0.0, 12.3729]], "positions": [[0.001142, 0.002503, 0.005775], [0.001142, 2.061805, 2.065077], [2.060444, 0.002503, 2.065077], [2.060444, 2.061805, 0.005775], [0.001142, 0.002503, 4.122728], [0.001142, 2.062166, 6.192225], [2.060805, 0.002503, 6.192225], [2.063296, 2.064657, 4.129431], [0.001142, 0.002503, 8.261722], [0.001142, 2.061805, 10.319373], [2.060444, 0.002503, 10.319373], [2.063296, 2.064657, 8.255019], [0.001142, 4.119456, 0.005775], [0.001142, 6.188953, 2.065438], [2.063296, 4.126159, 2.067929], [2.060805, 6.188953, 0.005775], [0.001142, 4.12932, 4.132592], [0.001142, 6.188953, 6.192225], [2.063287, 4.126318, 6.192225], [2.063287, 6.188953, 4.12959], [0.001142, 4.12932, 8.251858], [0.001142, 6.188953, 10.319012], [2.063296, 4.126159, 10.316521], [2.063287, 6.188953, 8.25486], [0.001142, 8.25845, 0.005775], [0.001142, 10.316101, 2.065077], [2.063296, 8.251747, 2.067929], [2.060444, 10.316101, 0.005775], [0.001142, 8.248586, 4.132592], [0.001142, 10.31574, 6.192225], [2.063287, 8.251588, 6.192225], [2.063296, 10.313249, 4.129431], [0.001142, 8.248586, 8.251858], [0.001142, 10.316101, 10.319373], [2.063296, 8.251747, 10.316521], [2.063296, 10.313249, 8.255019], [4.118095, 0.002503, 0.005775], [4.124797, 2.064657, 2.067929], [6.187592, 0.002503, 2.065438], [6.187592, 2.062166, 0.005775], [4.127959, 0.002503, 4.132592], [4.124957, 2.064648, 6.192225], [6.187592, 0.002503, 6.192225], [6.187592, 2.064648, 4.12959], [4.127959, 0.002503, 8.251858], [4.124797, 2.064657, 10.316521], [6.187592, 0.002503, 10.319012], [6.187592, 2.064648, 8.25486], [4.127959, 4.12932, 0.005775], [4.124957, 6.188953, 2.06792], [6.187592, 4.126318, 2.06792], [6.187592, 6.188953, 0.005775], [4.125321, 4.126682, 4.129954], [4.125192, 6.188953, 6.192225], [6.187592, 4.126553, 6.192225], [6.187592, 6.188953, 4.129825], [4.125321, 4.126682, 8.254496], [4.124957, 6.188953, 10.31653], [6.187592, 4.126318, 10.31653], [6.187592, 6.188953, 8.254625], [4.127959, 8.248586, 0.005775], [4.124797, 10.313249, 2.067929], [6.187592, 8.251588, 2.06792], [6.187592, 10.31574, 0.005775], [4.125321, 8.251224, 4.129954], [4.124957, 10.313258, 6.192225], [6.187592, 8.251353, 6.192225], [6.187592, 10.313258, 4.12959], [4.125321, 8.251224, 8.254496], [4.124797, 10.313249, 10.316521], [6.187592, 8.251588, 10.31653], [6.187592, 10.313258, 8.25486], [8.257089, 0.002503, 0.005775], [8.250386, 2.064657, 2.067929], [10.31474, 0.002503, 2.065077], [10.31474, 2.061805, 0.005775], [8.247225, 0.002503, 4.132592], [8.250227, 2.064648, 6.192225], [10.314379, 0.002503, 6.192225], [10.311888, 2.064657, 4.129431], [8.247225, 0.002503, 8.251858], [8.250386, 2.064657, 10.316521], [10.31474, 0.002503, 10.319373], [10.311888, 2.064657, 8.255019], [8.247225, 4.12932, 0.005775], [8.250227, 6.188953, 2.06792], [10.311888, 4.126159, 2.067929], [10.314379, 6.188953, 0.005775], [8.249863, 4.126682, 4.129954], [8.249992, 6.188953, 6.192225], [10.311897, 4.126318, 6.192225], [10.311897, 6.188953, 4.12959], [8.249863, 4.126682, 8.254496], [8.250227, 6.188953, 10.31653], [10.311888, 4.126159, 10.316521], [10.311897, 6.188953, 8.25486], [8.247225, 8.248586, 0.005775], [8.250386, 10.313249, 2.067929], [10.311888, 8.251747, 2.067929], [10.31474, 10.316101, 0.005775], [8.249863, 8.251224, 4.129954], [8.250227, 10.313258, 6.192225], [10.311897, 8.251588, 6.192225], [10.311888, 10.313249, 4.129431], [8.249863, 8.251224, 8.254496], [8.250386, 10.313249, 10.316521], [10.311888, 8.251747, 10.316521], [10.311888, 10.313249, 8.255019]]}}, {"cell": "close-packed stack, pure, with no fault", "dft_version": "0.2.0", "k_mesh": [15, 15, 5], "energy_eV": -315924.10330173257, "stress_GPa": [[-0.015, 0.0, -0.0], [0.0, -0.015, -0.0], [-0.0, -0.0, -0.097]], "total_site_moment_bohr_magnetons": 0.0, "start_made_by": "the ideal lattice", "start_angstrom": {"symbols": ["Au", "Au", "Au", "Au", "Au", "Au", "Au", "Au", "Au", "Au", "Au", "Au", "Au", "Au", "Au", "Au", "Au", "Au", "Au", "Au", "Au", "Au", "Au", "Au"], "cell": [[5.832217, -0.0, -0.0], [2.916108, 5.050848, -0.0], [0.0, -0.0, 14.285955]], "positions": [[0.0, 0.0, 0.0], [1.458054, 2.525424, -0.0], [2.916108, -0.0, -0.0], [4.374163, 2.525424, -0.0], [1.458054, 0.841808, 2.380993], [2.916108, 3.367232, 2.380993], [4.374163, 0.841808, 2.380993], [5.832217, 3.367232, 2.380993], [2.916108, 1.683616, 4.761985], [4.374163, 4.20904, 4.761985], [5.832217, 1.683616, 4.761985], [7.290271, 4.20904, 4.761985], [4.374163, 2.525424, 7.142978], [2.916108, -0.0, 7.142978], [1.458054, 2.525424, 7.142978], [-0.0, -0.0, 7.142978], [5.832217, 3.367232, 9.52397], [4.374163, 0.841808, 9.52397], [2.916108, 3.367232, 9.52397], [1.458054, 0.841808, 9.52397], [7.290271, 4.20904, 11.904963], [5.832217, 1.683616, 11.904963], [4.374163, 4.20904, 11.904963], [2.916108, 1.683616, 11.904963]]}, "relaxed_by_dft_angstrom": {"symbols": ["Au", "Au", "Au", "Au", "Au", "Au", "Au", "Au", "Au", "Au", "Au", "Au", "Au", "Au", "Au", "Au", "Au", "Au", "Au", "Au", "Au", "Au", "Au", "Au"], "cell": [[5.832217, 0.0, 0.0], [2.916108, 5.050848, 0.0], [0.0, 0.0, 14.285955]], "positions": [[0.0, 0.0, 0.0], [1.458054, 2.525424, 0.0], [2.916109, 0.0, 0.0], [4.374163, 2.525424, 0.0], [1.458054, 0.841808, 2.380993], [2.916108, 3.367232, 2.380993], [4.374163, 0.841808, 2.380993], [5.832217, 3.367232, 2.380993], [2.916108, 1.683616, 4.761985], [4.374162, 4.20904, 4.761985], [5.832217, 1.683616, 4.761985], [7.290271, 4.20904, 4.761985], [4.374163, 2.525424, 7.142978], [2.916109, 0.0, 7.142978], [1.458054, 2.525424, 7.142978], [0.0, 0.0, 7.142978], [5.832217, 3.367232, 9.52397], [4.374163, 0.841808, 9.52397], [2.916108, 3.367232, 9.52397], [1.458054, 0.841808, 9.52397], [7.290271, 4.20904, 11.904963], [5.832217, 1.683616, 11.904963], [4.374162, 4.20904, 11.904963], [2.916108, 1.683616, 11.904963]]}}, {"cell": "close-packed stack, pure, with a fault", "dft_version": "0.2.0", "k_mesh": [15, 15, 5], "energy_eV": -315924.04367956345, "stress_GPa": [[0.1428, 0.0055, 0.0061], [0.0055, 0.1492, -0.0035], [0.0061, -0.0035, -0.6227]], "total_site_moment_bohr_magnetons": 0.0, "start_made_by": "the ideal lattice", "start_angstrom": {"symbols": ["Au", "Au", "Au", "Au", "Au", "Au", "Au", "Au", "Au", "Au", "Au", "Au", "Au", "Au", "Au", "Au", "Au", "Au", "Au", "Au", "Au", "Au", "Au", "Au"], "cell": [[5.832217, -0.0, -0.0], [2.916108, 5.050848, -0.0], [-1.458054, 0.841808, 14.285955]], "positions": [[0.0, 0.0, 0.0], [1.458054, 2.525424, -0.0], [2.916108, -0.0, -0.0], [4.374163, 2.525424, -0.0], [1.458054, 0.841808, 2.380993], [2.916108, 3.367232, 2.380993], [4.374163, 0.841808, 2.380993], [5.832217, 3.367232, 2.380993], [2.916108, 1.683616, 4.761985], [4.374163, 4.20904, 4.761985], [5.832217, 1.683616, 4.761985], [7.290271, 4.20904, 4.761985], [4.374163, 2.525424, 7.142978], [5.832217, 5.050848, 7.142978], [1.458054, 2.525424, 7.142978], [2.916108, 5.050848, 7.142978], [5.832217, 3.367232, 9.52397], [4.374163, 0.841808, 9.52397], [2.916108, 3.367232, 9.52397], [1.458054, 0.841808, 9.52397], [1.458054, 4.20904, 11.904963], [0.0, 1.683616, 11.904963], [4.374163, 4.20904, 11.904963], [2.916108, 1.683616, 11.904963]]}, "relaxed_by_dft_angstrom": {"symbols": ["Au", "Au", "Au", "Au", "Au", "Au", "Au", "Au", "Au", "Au", "Au", "Au", "Au", "Au", "Au", "Au", "Au", "Au", "Au", "Au", "Au", "Au", "Au", "Au"], "cell": [[5.832217, 0.0, 0.0], [2.916108, 5.050848, 0.0], [-1.458054, 0.841808, 14.285955]], "positions": [[-7.6e-05, 4.4e-05, 0.008715], [1.457978, 2.525468, 0.008715], [2.916033, 4.4e-05, 0.008715], [4.374087, 2.525468, 0.008715], [1.45807, 0.841799, 2.394103], [2.916124, 3.367223, 2.394103], [4.374178, 0.841799, 2.394103], [5.832232, 3.367223, 2.394103], [2.916099, 1.683621, 4.766628], [4.374153, 4.209045, 4.766628], [5.832208, 1.683621, 4.766628], [7.290262, 4.209045, 4.766628], [4.374172, 2.525419, 7.138335], [5.832226, 5.050843, 7.138335], [1.458063, 2.525419, 7.138335], [2.916117, 5.050843, 7.138335], [5.832201, 3.367241, 9.51086], [4.374147, 0.841817, 9.51086], [2.916093, 3.367241, 9.51086], [1.458039, 0.841817, 9.51086], [1.45813, 4.208996, 11.896248], [7.6e-05, 1.683572, 11.896248], [4.374238, 4.208996, 11.896248], [2.916184, 1.683572, 11.896248]]}}, {"cell": "close-packed stack, one Ag, with no fault", "dft_version": "0.2.0", "k_mesh": [15, 15, 5], "energy_eV": -310364.76742488495, "stress_GPa": [[0.0318, -0.0, 0.0], [-0.0, 0.0318, -0.0], [0.0, -0.0, -0.1196]], "total_site_moment_bohr_magnetons": 0.0, "start_made_by": "the ideal lattice", "start_angstrom": {"symbols": ["Ag", "Au", "Au", "Au", "Au", "Au", "Au", "Au", "Au", "Au", "Au", "Au", "Au", "Au", "Au", "Au", "Au", "Au", "Au", "Au", "Au", "Au", "Au", "Au"], "cell": [[5.830803, -0.0, 0.0], [2.915401, 5.049623, 0.0], [0.0, 0.0, 14.282491]], "positions": [[0.0, 0.0, 0.0], [1.457701, 2.524812, 0.0], [2.915401, -0.0, 0.0], [4.373102, 2.524812, 0.0], [1.457701, 0.841604, 2.380415], [2.915401, 3.366415, 2.380415], [4.373102, 0.841604, 2.380415], [5.830803, 3.366415, 2.380415], [2.915401, 1.683208, 4.76083], [4.373102, 4.208019, 4.76083], [5.830803, 1.683208, 4.76083], [7.288503, 4.208019, 4.76083], [4.373102, 2.524812, 7.141245], [2.915401, 0.0, 7.141245], [1.457701, 2.524812, 7.141245], [0.0, 0.0, 7.141245], [5.830803, 3.366415, 9.521661], [4.373102, 0.841604, 9.521661], [2.915401, 3.366415, 9.521661], [1.457701, 0.841604, 9.521661], [7.288503, 4.208019, 11.902076], [5.830803, 1.683208, 11.902076], [4.373102, 4.208019, 11.902076], [2.915401, 1.683208, 11.902076]]}, "relaxed_by_dft_angstrom": {"symbols": ["Ag", "Au", "Au", "Au", "Au", "Au", "Au", "Au", "Au", "Au", "Au", "Au", "Au", "Au", "Au", "Au", "Au", "Au", "Au", "Au", "Au", "Au", "Au", "Au"], "cell": [[5.830803, 0.0, 0.0], [2.915401, 5.049623, 0.0], [0.0, 0.0, 14.282491]], "positions": [[-0.0, 0.0, -0.0], [1.4577, 2.524812, -0.0], [2.915402, 0.0, -0.0], [4.373102, 2.524812, -0.0], [1.456476, 0.840897, 2.373495], [2.915401, 3.367829, 2.373495], [4.374327, 0.840897, 2.373495], [5.830803, 3.366415, 2.366279], [2.915401, 1.683208, 4.770874], [4.373623, 4.207718, 4.75494], [5.830803, 1.68381, 4.75494], [7.287982, 4.207718, 4.75494], [4.373102, 2.524812, 7.141245], [2.915402, 0.0, 7.141245], [1.4577, 2.524812, 7.141245], [-0.0, 0.0, 7.141245], [5.830803, 3.366415, 9.511617], [4.372581, 0.841905, 9.527551], [2.915401, 3.365813, 9.527551], [1.458222, 0.841905, 9.527551], [7.289728, 4.208726, 11.908996], [5.830803, 1.681794, 11.908996], [4.371877, 4.208726, 11.908996], [2.915401, 1.683208, 11.916212]]}}, {"cell": "close-packed stack, one Ag in layer 1 from a fault", "dft_version": "0.2.0", "k_mesh": [15, 15, 5], "energy_eV": -310364.7075878631, "stress_GPa": [[0.1643, 0.006, 0.0068], [0.006, 0.1712, -0.0039], [0.0068, -0.0039, -0.608]], "total_site_moment_bohr_magnetons": 0.0, "start_made_by": "the ideal lattice", "start_angstrom": {"symbols": ["Ag", "Au", "Au", "Au", "Au", "Au", "Au", "Au", "Au", "Au", "Au", "Au", "Au", "Au", "Au", "Au", "Au", "Au", "Au", "Au", "Au", "Au", "Au", "Au"], "cell": [[5.830803, -0.0, 0.0], [2.915401, 5.049623, 0.0], [-1.457701, 0.841604, 14.282491]], "positions": [[0.0, 0.0, 0.0], [1.457701, 2.524812, 0.0], [2.915401, -0.0, 0.0], [4.373102, 2.524812, 0.0], [1.457701, 0.841604, 2.380415], [2.915401, 3.366415, 2.380415], [4.373102, 0.841604, 2.380415], [5.830803, 3.366415, 2.380415], [2.915401, 1.683208, 4.76083], [4.373102, 4.208019, 4.76083], [5.830803, 1.683208, 4.76083], [7.288503, 4.208019, 4.76083], [4.373102, 2.524812, 7.141245], [5.830803, 5.049623, 7.141245], [1.457701, 2.524812, 7.141245], [2.915401, 5.049623, 7.141245], [5.830803, 3.366415, 9.521661], [4.373102, 0.841604, 9.521661], [2.915401, 3.366415, 9.521661], [1.457701, 0.841604, 9.521661], [1.457701, 4.208019, 11.902076], [0.0, 1.683208, 11.902076], [4.373102, 4.208019, 11.902076], [2.915401, 1.683208, 11.902076]]}, "relaxed_by_dft_angstrom": {"symbols": ["Ag", "Au", "Au", "Au", "Au", "Au", "Au", "Au", "Au", "Au", "Au", "Au", "Au", "Au", "Au", "Au", "Au", "Au", "Au", "Au", "Au", "Au", "Au", "Au"], "cell": [[5.830803, 0.0, 0.0], [2.915401, 5.049623, 0.0], [-1.457701, 0.841604, 14.282491]], "positions": [[-0.000171, 9.9e-05, 0.005198], [1.459522, 2.52376, 0.00967], [2.915453, 0.002196, 0.009004], [4.371226, 2.523669, 0.009004], [1.455543, 0.840003, 2.38616], [2.915709, 3.369085, 2.38616], [4.37525, 0.840364, 2.386805], [5.830504, 3.366588, 2.377068], [2.914925, 1.683483, 4.775712], [4.374146, 4.207416, 4.760071], [5.831319, 1.684759, 4.758793], [7.287418, 4.206797, 4.758793], [4.374555, 2.524775, 7.137563], [5.83156, 5.048383, 7.137563], [1.456246, 2.525652, 7.14084], [2.914637, 5.050064, 7.131982], [5.829631, 3.367092, 9.511581], [4.373306, 0.841486, 9.514057], [2.9164, 3.367415, 9.509746], [1.457334, 0.840239, 9.509746], [1.457857, 4.209338, 11.901726], [-0.001064, 1.682413, 11.901726], [4.373196, 4.207965, 11.904545], [2.916735, 1.682438, 11.901396]]}}, {"cell": "close-packed stack, one Ag in layer 2 from a fault", "dft_version": "0.2.0", "k_mesh": [15, 15, 5], "energy_eV": -310364.7083704208, "stress_GPa": [[0.1801, 0.0064, 0.0066], [0.0064, 0.1874, -0.0038], [0.0066, -0.0038, -0.6216]], "total_site_moment_bohr_magnetons": 0.0, "start_made_by": "the ideal lattice", "start_angstrom": {"symbols": ["Au", "Au", "Au", "Au", "Ag", "Au", "Au", "Au", "Au", "Au", "Au", "Au", "Au", "Au", "Au", "Au", "Au", "Au", "Au", "Au", "Au", "Au", "Au", "Au"], "cell": [[5.830803, -0.0, 0.0], [2.915401, 5.049623, 0.0], [-1.457701, 0.841604, 14.282491]], "positions": [[0.0, 0.0, 0.0], [1.457701, 2.524812, 0.0], [2.915401, -0.0, 0.0], [4.373102, 2.524812, 0.0], [1.457701, 0.841604, 2.380415], [2.915401, 3.366415, 2.380415], [4.373102, 0.841604, 2.380415], [5.830803, 3.366415, 2.380415], [2.915401, 1.683208, 4.76083], [4.373102, 4.208019, 4.76083], [5.830803, 1.683208, 4.76083], [7.288503, 4.208019, 4.76083], [4.373102, 2.524812, 7.141245], [5.830803, 5.049623, 7.141245], [1.457701, 2.524812, 7.141245], [2.915401, 5.049623, 7.141245], [5.830803, 3.366415, 9.521661], [4.373102, 0.841604, 9.521661], [2.915401, 3.366415, 9.521661], [1.457701, 0.841604, 9.521661], [1.457701, 4.208019, 11.902076], [0.0, 1.683208, 11.902076], [4.373102, 4.208019, 11.902076], [2.915401, 1.683208, 11.902076]]}, "relaxed_by_dft_angstrom": {"symbols": ["Au", "Au", "Au", "Au", "Ag", "Au", "Au", "Au", "Au", "Au", "Au", "Au", "Au", "Au", "Au", "Au", "Au", "Au", "Au", "Au", "Au", "Au", "Au", "Au"], "cell": [[5.830803, 0.0, 0.0], [2.915401, 5.049623, 0.0], [-1.457701, 0.841604, 14.282491]], "positions": [[0.000572, 0.000524, 0.017346], [1.457533, 2.524054, 0.017346], [2.914905, 0.000287, 0.016847], [4.373185, 2.524763, 0.016798], [1.457777, 0.84156, 2.389921], [2.915953, 3.366097, 2.393935], [4.373058, 0.842265, 2.393755], [5.830208, 3.366124, 2.393755], [2.913945, 1.682202, 4.758018], [4.373245, 4.209783, 4.758018], [5.832117, 1.682449, 4.757658], [7.288322, 4.208124, 4.751526], [4.373434, 2.52462, 7.148157], [5.831402, 5.049277, 7.131979], [1.457426, 2.525339, 7.129707], [2.914807, 5.049597, 7.129707], [5.832497, 3.366611, 9.511472], [4.37378, 0.840038, 9.511472], [2.913609, 3.36745, 9.506802], [1.456904, 0.842064, 9.506975], [1.458716, 4.207433, 11.895872], [0.000149, 1.683122, 11.900547], [4.372294, 4.207555, 11.893647], [2.915399, 1.68414, 11.893647]]}}, {"cell": "close-packed stack, one Ag in layer 3 from a fault", "dft_version": "0.2.0", "k_mesh": [15, 15, 5], "energy_eV": -310364.7072376223, "stress_GPa": [[0.1929, 0.0062, 0.0067], [0.0062, 0.2001, -0.0039], [0.0067, -0.0039, -0.6352]], "total_site_moment_bohr_magnetons": 0.0, "start_made_by": "the ideal lattice", "start_angstrom": {"symbols": ["Au", "Au", "Au", "Au", "Au", "Au", "Au", "Au", "Ag", "Au", "Au", "Au", "Au", "Au", "Au", "Au", "Au", "Au", "Au", "Au", "Au", "Au", "Au", "Au"], "cell": [[5.830803, -0.0, 0.0], [2.915401, 5.049623, 0.0], [-1.457701, 0.841604, 14.282491]], "positions": [[0.0, 0.0, 0.0], [1.457701, 2.524812, 0.0], [2.915401, -0.0, 0.0], [4.373102, 2.524812, 0.0], [1.457701, 0.841604, 2.380415], [2.915401, 3.366415, 2.380415], [4.373102, 0.841604, 2.380415], [5.830803, 3.366415, 2.380415], [2.915401, 1.683208, 4.76083], [4.373102, 4.208019, 4.76083], [5.830803, 1.683208, 4.76083], [7.288503, 4.208019, 4.76083], [4.373102, 2.524812, 7.141245], [5.830803, 5.049623, 7.141245], [1.457701, 2.524812, 7.141245], [2.915401, 5.049623, 7.141245], [5.830803, 3.366415, 9.521661], [4.373102, 0.841604, 9.521661], [2.915401, 3.366415, 9.521661], [1.457701, 0.841604, 9.521661], [1.457701, 4.208019, 11.902076], [0.0, 1.683208, 11.902076], [4.373102, 4.208019, 11.902076], [2.915401, 1.683208, 11.902076]]}, "relaxed_by_dft_angstrom": {"symbols": ["Au", "Au", "Au", "Au", "Au", "Au", "Au", "Au", "Ag", "Au", "Au", "Au", "Au", "Au", "Au", "Au", "Au", "Au", "Au", "Au", "Au", "Au", "Au", "Au"], "cell": [[5.830803, 0.0, 0.0], [2.915401, 5.049623, 0.0], [-1.457701, 0.841604, 14.282491]], "positions": [[-0.000438, 0.000253, -0.004031], [1.457539, 2.524905, 0.013081], [2.915774, -1.4e-05, 0.013496], [4.373301, 2.524496, 0.013496], [1.458834, 0.842272, 2.397487], [2.91539, 3.3651, 2.397487], [4.372106, 0.842179, 2.397429], [5.830866, 3.366379, 2.403578], [2.915369, 1.683226, 4.764398], [4.37305, 4.208049, 4.764386], [5.830716, 1.683175, 4.764521], [7.288489, 4.208111, 4.764521], [4.371962, 2.52412, 7.131643], [5.830832, 5.050956, 7.131643], [1.458705, 2.524232, 7.131551], [2.915361, 5.049646, 7.125851], [5.830333, 3.366687, 9.521805], [4.373638, 0.841294, 9.505913], [2.915707, 3.367322, 9.505041], [1.457069, 0.840886, 9.505041], [1.459342, 4.206993, 11.894296], [0.001709, 1.682299, 11.894296], [4.371671, 4.208845, 11.898527], [2.913912, 1.684067, 11.889452]]}}], "run_times": ["r²SCAN equation of state in the DFT code (1 atoms): 14 s on 16 vCPUs (Intel Xeon).", "vibrations with the learned potential PET-OMat (108 atoms): 68 s on 16 vCPUs (Intel Xeon).", "search for sites, and vibrations, with the learned potential PET-OMat (108 atoms): 71 s on 16 vCPUs (Intel Xeon).", "r²SCAN relaxation, 4 runs (24 to 108 atoms): 36 to 222 s each on 16 vCPUs (AMD EPYC, Intel Xeon).", "r²SCAN relaxation, 4 runs (24 atoms): 57 to 142 s each on 60 vCPUs (AMD EPYC).", "search for states of lower symmetry with the learned potential PET-OMat (24 atoms): 15 s on 16 vCPUs (Intel Xeon)."]}